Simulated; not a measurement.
{"formula": "HoCuP2", "space_group": "P4/nmm", "property": "Seebeck coefficient against doping and temperature", "of": {"carriers": "electrons"}, "method": {"name": "Boltzmann equation at a constant relaxation time, on HSE06's bands without spin–orbit coupling, as our own script fitted them to its levels and r²SCAN's", "program": "Our DFT code and BoltzTraP2 26.3.1", "known_error": "In our tests on five undoped semimetals at 300 K, it had the wrong sign in two, and missed the measured coefficients by 8 to 79 μV/K, while it gave another, Fe₂VAl, a false gap of about 1 eV. In later tests with our DFT code on ScAs and WSi₂, whose bands overlap by over 1 eV, it had the right signs, and missed their small coefficients by up to 7 μV/K. Our only test on a doped crystal whose bands overlap by over 0.1 eV in r²SCAN was Cu₃SbSe₄, which is really a semiconductor, and there it missed measured coefficients by up to 370 μV/K. Those tests were with spin–orbit coupling."}, "notes": ["Each mass is that of one parabolic band with as many electrons and the same conductivity or Seebeck coefficient. Those are of the electrons alone, and count the undoped crystal's own among them. The Seebeck mass is null where no such band was found.", "While one sign of carrier conducts, the coefficient depends on how the relaxation time changes with energy, and not on its length. The second set of values has scattering in proportion to the density of states, which in doped crystals missed measurements by more, nearly always falling short, and sometimes had the wrong sign. Among undoped semimetals it had the measured sign in CoSi, NbP, NbAs, TaAs and ScAs, but on r²SCAN's bands not in Fe₂VAl.", "Doping only moves the Fermi level in the static crystal's bands, which is crude at 10²¹ per cm³. Phonon drag and polarons are left out, and whether the crystal can be so doped or so heated isn't calculated.", "The remaining notes are on the crystal's structure and ground state.", "A real form can lie above another if it is made at high pressure or temperature. DFT can also misrank two forms, as r²SCAN puts rutile above anatase, and hcp Co above bcc.", "Ho is calculated as trivalent, with its 4f electrons held in the core, so their moment and levels are left out. Its PAW file is pslibrary's, regenerated with an added f projector that was set by agreement with VASP."], "caution": "Some of these results are doubtful; see the notes after them.", "structure": {"origin_choice": 2, "cell": {"a": 3.696, "c": 9.693}, "sites": [["Ho", "2c", 0.25, 0.25, 0.2689], ["Cu", "2a", 0.75, 0.25, 0], ["P", "2b", 0.75, 0.25, 0.5], ["P", "2c", 0.25, 0.25, 0.8456]], "relaxed_in": "r²SCAN", "starting_structure": "a calculated one from the Materials Project"}, "values": {"seebeck_coefficient_microvolt_per_K": null}, "ground_state": {"method": "r²SCAN", "program": "our DFT code", "energy_above_hull_meV_per_atom": 22, "magnetic_order_without_4f_moments": "none"}, "notes_on_the_results": {"notes": ["The interpolation misses further points by about 20 meV, which is more than our check allows. So the figures are only a guide, and aren't counted as this crystal's values.", "The bands are r²SCAN's, corrected by a fit to HSE06's own levels at 83 k-points. Near the edges the fit misses a point that is left out of it by about 20 meV, on average.", "The bands have an overlap of 1.35 eV, against an overlap of 1.15 eV in r²SCAN. A narrow gap or an overlap can change much with the method, and these results with it. The 4f electrons of Ho are held in the core. That leaves out their moments, which would scatter the carriers, and their levels, which may lie in the gap and trap them.", "Within 0.3 eV of their bottom, the conduction bands have minima at a point near k = (0.46, 0, 0) (4 valleys), at a point near k = (0.3, 0.12, 0) (8 valleys, 0.23 eV higher), at a point near k = (0.28, 0.11, 0.5) (8 valleys, 0.24 eV higher) and at a point near k = (0.43, 0, 0.5) (4 valleys, 0.25 eV higher). Here k is in the reciprocal axes of the conventional cell. Valleys with a barrier of under 15 meV between them count as one.", "These bands leave out spin–orbit coupling, which our DFT code can't give with the PAW files that we made to hold 4f in the core. It would change the coefficient wherever it splits or moves a band's edge. In VASP's r²SCAN, the bands have an overlap of 1.14 eV with it, and an overlap of 0.97 eV without.", "BoltzTraP2 interpolated the bands from 695 k-points that symmetry leaves distinct, and misses further points in and around the overlap by about 20 meV.", "If the real crystal has a gap, even HSE06 may leave it too narrow or closed, since the structure was relaxed without one, which can move the bonds that set it.", "The undoped crystal's own electrons and holes change the coefficient by 10 μV/K or more up to 10²¹ per cm³ at 300 K, up to 10²¹ at 600 K and up to 10²¹ at 900 K, and the second set's often at heavier doping and lower temperature too. Those values, of which some even have their sign reversed, hang on the overlap, and on giving electrons and holes the same relaxation time.", "The undoped values hang on the overlap, and the coefficient above all on the assumption that electrons and holes have the same relaxation time.", "The values without an axis are for grains of all orientations side by side. It can conduct under 5% as well along c as it does at best, so the coefficient there is of little use, and a few carriers of the other sign can set it.", "The highest power factor is sought among the dopings of 10¹⁷ to 10²¹ per cm³ that give the coefficient the carriers' own sign, and leave the Fermi level within 0.5 eV of the overlap. At 300, 600 and 900 K it is still rising at one of those limits. At 300, 600 and 900 K its coefficient is under 100 μV/K in size, so the carriers' own conduction of heat would leave a poor thermoelectric.", "The remaining notes are on the crystal's structure and ground state.", "Another structure of this formula, one built by analogy in space group Pnma, lies 15 meV per atom below the crystal."]}, "run_times": {"this_property": ["Our DFT code, r²SCAN single point with band energies, 6 runs (8 atoms, 384 k-points): from 11 s (bands at 4 k-points) to 30 s (bands at 163 k-points) on 4 vCPUs (Intel Xeon), summing to 1.9 min.", "Our DFT code, r²SCAN single point with band energies, 2 runs (8 atoms, 384 k-points): 9 s (bands at 260 k-points) and 18 s (bands at 267 k-points) on 16 vCPUs (Intel Xeon).", "Gaussian-process model of a hybrid's correction to the bands, 4 runs: 1 to 2 s each on 4 vCPUs (AMD EPYC), summing to 7 s.", "Our DFT code, HSE06 single point with band energies, 3 runs (8 atoms, 64 k-points, light settings): from 2.4 min (bands at 20 k-points) to 5.0 min (bands at 28 k-points) on 16 vCPUs (Intel Xeon), summing to 10 min.", "BoltzTraP2, band interpolation and Boltzmann transport (8 atoms, 11 bands, 695 irreducible k-points): 24 s on 4 vCPUs (AMD EPYC).", "BoltzTraP2, band interpolation and search for valleys (8 atoms, 11 bands, 695 irreducible k-points): 19 s on 4 vCPUs (AMD EPYC).", "Together these used 3.1 vCPU-hours."]}}